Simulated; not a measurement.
{"formula": "OsAl2", "space_group": "I4/mmm", "property": "relaxed structure and ground state", "method": {"name": "MS2", "program": "VASP 6.6.1", "in_general": "The crystal is relaxed with density functional theory in VASP, a plane-wave PAW code, using MS2, a meta-GGA functional, with spin. DFT starts from a learned potential's guess (PET-MAD or PET-OMat) where that lies near the starting structure, and from the starting structure too where the guess goes far. A few collinear magnetic orders are tried wherever a moment survives, and the relaxation keeps the starting symmetry unless such an order lowers it. All this is at 0 K, for perfectly ordered crystals, without zero-point energy, spin–orbit coupling, a Hubbard U or long-range dispersion forces. VASP gives the energies, forces and stresses, and our own optimiser moves the atoms and the cell, with the stress corrected for the finite cutoff. In our tests, runs on one structure settled in states up to 0.17 eV per atom apart, and volumes were up to 8% too small."}, "structure": {"cell": {"a": 3.15, "c": 8.314}, "sites": [["Os", "2a", 0, 0, 0], ["Al", "4e", 0, 0, 0.3387]], "relaxed_in": "MS2", "starting_structure": "a calculated one from the Materials Project", "before_relaxation": {"space_group": "I4/mmm", "cell": {"a": 3.155, "c": 8.303}, "sites": [["Os", "2a", 0, 0, 0], ["Al", "4e", 0, 0, 0.3387]]}}, "values": {"volume_Å3_per_atom": 13.75, "density_g_per_cm3": 9.83, "formation_energy_eV_per_atom": -0.536, "band_gap_eV": 0.35, "least_direct_gap_eV": 1.33, "magnetic_order": "none"}, "notes_on_the_results": {"notes": ["Relaxed OsAl₂: space group I4/mmm, 3 atoms in the primitive cell, 13.75 Å³ per atom, 9.83 g/cm³", "Neighbours: Os has 10 Al (8 at 2.60 and 2 at 2.82 Å) and 4 Os at 3.15 Å. Al has 5 Os (4 at 2.60 and 1 at 2.82 Å) and 5 Al (4 at 2.67 and 1 at 2.68 Å).", "Formation energy: −0.536 eV per atom, from hcp Os (space group P6_3/mmc) and fcc Al (space group Fm-3m).", "Magnetism: no moments survive from a start with parallel spins.", "Band gap (MS2): 0.35 eV, indirect, from a point near k = (0.22, 0.22, 0) to a point near k = (0.32, 0.31, 1). The least direct gap is 1.33 eV, at a point near k = (0.5, 0.36, 0.48). Here k is in the reciprocal axes of the conventional cell."]}, "run_times": {"this_calculation": ["VASP, MS2 single point, 2 runs (3 atoms): 22 s (512 k-points) and 31 s (128 k-points, spin-polarised, light settings) on 4 vCPUs.", "The learned potential PET-OMat, finite-difference Hessian to precondition DFT's relaxation (3 atoms): 9 s on 4 vCPUs (AMD EPYC).", "VASP, MS2 relaxation (3 atoms, 200 k-points, 4 steps): 62 s on 4 vCPUs (AMD EPYC).", "VASP, MS2 single point with band energies (3 atoms, 512 k-points, bands at 384 k-points): 1.8 min on 4 vCPUs (AMD EPYC).", "Together these used 16 vCPU-minutes."]}}